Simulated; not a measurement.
{"formula": "Ga2Te2Se", "space_group": "Cc", "property": "Pockels effect", "method": {"name": "r²SCAN perturbation theory for χ⁽²⁾, the Raman tensors and the Born charges, and r²SCAN+rVV10 finite displacements for the vibrations at Γ, in a clamped cell at 0 K and at low optical frequency", "program": "The DFT code, with our own scripts for combining those by Veithen, Gonze and Ghosez's formula", "known_error": "In our tests on three crystals whose gaps in r²SCAN are under 1.5 eV, CdSe's r was 0.9 times the measured one, GaAs's 1.4 times, and CuCl's had the wrong sign."}, "notes": ["r is in Voigt's notation, with x along a, y along b and z normal to both. Symmetry gives the entries that aren't listed, and all change sign in the inverted crystal.", "Each largest value is over all polarisations of the light and directions of the field. The field's sense, which isn't given, is the one that makes r positive, and its parts' signs follow that.", "A field E changes the refractive index n by −n³rE/2.", "The electrons' and the ions' parts are given for the six largest entries only.", "The values leave out spin–orbit coupling.", "The remaining notes are on the crystal's structure and ground state.", "Without spin–orbit coupling, a narrow gap in r²SCAN+rVV10 of a compound of Sb, Te, Hg or Tl can be too wide as well as too narrow."], "structure": {"cell": {"a": 12.217, "b": 7.265, "c": 7.649, "beta": 120.12}, "sites": [["Ga", "4a", 0, 0.0576, 0], ["Ga", "4a", 0.1741, 0.4068, 0.5036], ["Te", "4a", 0.0266, 0.4117, 0.1082], ["Te", "4a", 0.2167, 0.0955, 0.6778], ["Se", "4a", 0.3695, 0.4128, 0.1265]], "relaxed_in": "r²SCAN+rVV10", "starting_structure": "a calculated one from the Open Quantum Materials Database"}, "values": {"largest_r_pm_per_V": 7.61, "largest_n3r_pm_per_V": 211, "largest_n3r_over_the_permittivity_along_the_field_pm_per_V": 17.1, "of_the_largest_r": {"light_polarised": "at θ = 10° from z and φ = 0° from x", "field": "at θ = 7° from z and φ = 0° from x", "electrons_part_pm_per_V": 6.61, "ions_part_pm_per_V": 1.0, "clamped_permittivity_along_the_field": 12.6, "vibrations_that_give_most": [{"frequency_cm-1": 123, "part_pm_per_V": 1.0, "kinetic_energy": "56% on Te and 36% on Se"}, {"frequency_cm-1": 248, "part_pm_per_V": 0.71, "kinetic_energy": "76% on Ga and 18% on Te"}, {"frequency_cm-1": 42, "part_pm_per_V": 0.64, "kinetic_energy": "86% on Te and 13% on Ga"}]}, "of_the_largest_n3r_over_the_permittivity": {"light_polarised": "at θ = 7° from z and φ = 0° from x", "field": "at θ = 21° from z and φ = 0° from x", "refractive_index": 3.027, "r_pm_per_V": 7.41, "electrons_part_pm_per_V": 6.48, "ions_part_pm_per_V": 0.94, "clamped_permittivity_along_the_field": 12.0, "vibrations_that_give_most": [{"frequency_cm-1": 123, "part_pm_per_V": 0.88, "kinetic_energy": "56% on Te and 36% on Se"}, {"frequency_cm-1": 248, "part_pm_per_V": 0.76, "kinetic_energy": "76% on Ga and 18% on Te"}]}, "r_pm_per_V": {"r33": 7.12, "r11": 4.33, "r13": -4.0, "r51": -2.66, "r53": 2.27, "r31": 1.77, "r42": -1.77, "r62": 0.53, "r23": -0.01, "r21": 0.0}, "electrons_parts_pm_per_V": {"r33": 6.2, "r11": 2.73, "r13": -2.35, "r51": -2.13, "r53": 1.76, "r31": 1.66}, "ions_parts_pm_per_V": {"r33": 0.92, "r11": 1.6, "r13": -1.65, "r51": -0.53, "r53": 0.51, "r31": 0.11}, "refractive_indices_for_light_polarised": {"at θ = 85° from z and φ = 180° from x": 2.873, "along b": 2.916, "at θ = 5° from z and φ = 0° from x": 3.027}}, "ground_state": {"method": "r²SCAN+rVV10", "program": "dft", "energy_above_hull_meV_per_atom": 30, "magnetic_order": "none"}, "notes_on_the_results": {"notes": ["The electrons' response keeps r²SCAN's own gap, which is about 1.1 eV on its k-mesh, though a mesh can miss the band edges. The cell is clamped, as above its acoustic resonances, so the part that a piezoelectric strain adds is left out.", "The product n³r is largest for about the same light and field as r.", "The remaining notes are on the crystal's structure and ground state.", "Another structure of this formula, one from OQMD in space group Cc too but with its atoms arranged differently, lies 15 meV per atom below the crystal."]}, "run_times": {"this_property": ["r²SCAN DFPT Raman tensors and χ⁽²⁾ with their ground state (10 atoms, 48 k-points, 448-point k-mesh for the density and further k-points of its own for the field's response): 32 min on 16 vCPUs (Intel Xeon).", "r²SCAN+rVV10 finite-difference Γ-point phonons with their ground state (10 atoms, 84 k-points): 3.5 min on 16 vCPUs (Intel Xeon).", "r²SCAN DFPT permittivity and Born charges with their ground state (10 atoms, 84 k-points, 288-point k-mesh for the density and further k-points of its own for the field's response): 3.4 min on 16 vCPUs (AMD EPYC).", "Together these used 10 vCPU-hours."]}}